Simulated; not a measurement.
{"formula": "CsKCaCl4", "space_group": "I4mm", "property": "refractive index and optical absorption", "method": {"name": "r²SCAN+rVV10 by independent particles, moved to HSE06's gap, without excitons, local fields, phonons or spin–orbit coupling", "program": "dft", "known_error": "In our tests on 54 crystals with direct gaps over 1.2 eV, it missed the refractive index measured below the gap by 3% on average, while Abbe numbers were about a quarter too high, and absorption near the edge was often only half the measured."}, "notes": ["The onsets rest on HSE06's gap, which is too narrow in such halides, and leave out excitons, which lower a real edge and so take back part of that error. In our tests on five, that gap lay from 1.5 eV under the measured edge of absorption to 0.3 above it.", "The remaining notes are on the crystal's structure and ground state.", "The gap of a halide in r²SCAN+rVV10 is typically 25 to 35% too narrow, by our tests."], "values": {"refractive_index_at_long_wavelengths": 1.6, "electronic_permittivity": 2.55, "refractive_index_at_589_nm": 1.62, "refractive_index_at_589_nm_by_polarisation": {"across c": 1.61, "along c": 1.62}, "birefringence_at_long_wavelengths": 0.008, "birefringence_at_589_nm": 0.008, "abbe_number": 46, "onset_of_direct_absorption_at_1_per_μm_eV": 6.45, "onset_above_band_gap_eV": 0.14, "onset_of_direct_absorption_at_10_per_μm_eV": 7.19, "direct_absorption_at_589_nm_per_μm": 0, "efficiency_of_an_ideal_solar_cell_0.5_μm_thick_by_direct_absorption_percent": 0.0}, "structure": {"cell": {"a": 5.294, "c": 16.515}, "sites": [["Cs", "2a", 0, 0, 0], ["K", "2a", 0, 0, 0.2826], ["Ca", "2a", 0, 0, 0.6406], ["Cl", "2a", 0, 0, 0.4753], ["Cl", "2a", 0, 0, 0.8028], ["Cl", "4b", 0, 0.5, 0.1479]], "relaxed_in": "r²SCAN+rVV10", "starting_structure": "a calculated one from the Alexandria database"}, "ground_state": {"method": "r²SCAN+rVV10", "program": "dft", "energy_above_hull_meV_per_atom": 54, "magnetic_order": "none"}, "notes_on_the_results": {"notes": ["Every transition is moved up by 0.74 eV, which makes the least direct gap 6.42 eV, as in HSE06. The band gap in HSE06 is 6.30 eV, and without phonons nothing is absorbed between the two.", "The transition across r²SCAN+rVV10's least direct gap, at Γ, is allowed: its Kane energy 2|p|²/m is 3.16 eV, as a mean over polarisations (4.7 across c and 0.00 along c). That is summed over the 2 transitions within about 0.03 eV of the lowest. Another strong transition lies only 0.03 eV higher, and isn't counted.", "The polarisations' onsets lie close together: their spread, from where one reaches 1 per μm to where all do, is 0.03 eV.", "Up to 13 eV, the mean ε₂, smoothed by 0.1 eV, has peaks of 2.8 at 7.8 eV and 3.3 at 10.4 eV."]}, "run_times": {"this_property": ["HSE06 single point with band energies (7 atoms, 32 k-points, bands at 3 k-points): 11 s on 16 vCPUs (Intel Xeon).", "r²SCAN+rVV10 single point with independent-particle optics (7 atoms, 72 k-points, 77 bands, k·p interpolation between the k-points): 39 s on 4 vCPUs (Intel Xeon).", "r²SCAN+rVV10 single point with independent-particle optics (7 atoms, 72 k-points, 1 k-point for the optics, 30 empty bands): 33 s on 4 vCPUs (Intel Xeon).", "Together these used 7.7 vCPU-minutes."]}}